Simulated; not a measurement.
{"material": "Tl(0001) on SrO-ended SrTiO₃(001) (cubic perovskite structure)", "family": "metal films on oxides and halides", "design": {"metal": "Tl(0001)", "substrate": "SrTiO3(001):SrO"}, "interface": "Tl(0001) on SrO-ended SrTiO₃(001) (cubic perovskite structure)", "metal_structure": "hcp", "model": "A clean film on a clean face, at 0 K. It is strained to a common cell with at least six of its atoms to a layer, and never to a smaller one or a multiple of that, even where the two lattices match, so it usually meets the face at many different sites. The work of adhesion is the work to part them, or twice the metal's surface energy if that is less. The contact angle follows from it by the Young–Dupré equation.", "method": "r²SCAN+rVV10 with PAW, in the DFT code. The learned potential PET-MAD searched for the face's reconstruction and the film's placing, and DFT relaxed the lowest that it found, with the ceramic's lower half held and the film's outer layers rigid. There is no dipole correction. Each material's crystal, the ceramic's surface energy and the metal's were calculated once beforehand, and aren't among this design's timed runs. The crystals are from the DFT code, and a surface energy whose method isn't given above is from the DFT code.", "check_against_measurements": {"summary": "The work of adhesion was compared with published wetting, mostly read at second hand (Harding 1970, Ogino 1973, Li 1992, Gladkikh 2015, and others). Nearly all is of liquid drops, whose works were divided by 0.78, the median ratio of the liquids' measured tensions to the calculated surface energies. On 46 pairs, changes were 0.73 J/m² off, against 0.84 for predicting none, but changes of substrate alone were no better than predicting none, and Fe, Co and Ni on silica came out about 1 J/m² too low. So the least change is supported only for a change of metal. A single contact angle, fitted to all pairs, does better, at 0.60. Pairs that reacted in the laboratory were left out, though some are allowed here, such as Ti on MgO. The angle was not scored, and the height and the barrier are unchecked. Three pairs that were found later, on Y₂O₃ and BaTiO₃, were missed by 0.4 to 0.6 J/m², and leave those figures nearly as they are. Only 16 of the listed crystals were compared, so the rest are unchecked, as are films of Sb, Bi and compounds.", "properties": {"work of adhesion": {"bar": "missed, with an error in a change of 0.73 J/m² where at most 0.45 was allowed, and 73% of signs right where 80% were needed", "least_change_taken_as_resolved": "0.8 J/m²"}}, "failed": {"a work of adhesion's change between two substrates": "an error in a change of 0.68 J/m², against a bar of 0.45 and 0.60 for predicting no change"}}, "warnings": ["There is no Hubbard U, and no spin unless the metal is a magnet, so electrons that pass to the oxide's cations are poorly described."], "work_of_adhesion_J_per_m2": 0.53, "work_to_part_J_per_m2": 0.53, "work_to_part_before_sides_relax_J_per_m2": 0.59, "work_to_part_by_PET_MAD_J_per_m2": 0.27, "given_back_as_sides_relax_J_per_m2": {"film": 0.04, "ceramic": 0.02}, "contact_angle_degrees": 83, "metal_surface_energy_J_per_m2": 0.47, "ceramic_surface_energy_mean_of_both_faces_J_per_m2": 1.43, "first_layer_above_highest_ceramic_atom_angstrom": 2.96, "first_layer_to_nearest_ceramic_atom": {"Tl–Sr": {"least_angstrom": 3.52, "mean_angstrom": 3.6, "film_atoms": 12, "film_atoms_near_the_least": 12, "near_means_within_angstrom": 0.35}, "Tl–O": {"least_angstrom": 2.52, "mean_angstrom": 3.34, "film_atoms": 12, "film_atoms_near_the_least": 3, "near_means_within_angstrom": 0.35}, "Tl–Ti": {"least_angstrom": 4.49, "mean_angstrom": 5.12, "film_atoms": 12, "film_atoms_near_the_least": 3, "near_means_within_angstrom": 0.35}}, "in_the_top_angstrom_of_a_cell_of_the_bare_face": "1 O and 1 Sr", "area_angstrom2": 121.5, "film_principal_strains": [0.0268, -0.0646], "angle_as_laid_between_film_shortest_in_plane_bond_and_face_shortest_repeat_degrees": 5.7, "k_mesh": [3, 2, 1], "electron_barrier_with_HSE06_edges_eV": 1.05, "ceramic_HSE06_gap_on_its_mesh_eV": 3.35, "barrier_range_over_the_middle_atoms_eV": 0.26, "barrier_definition": "The bulk's HSE06 conduction edge, lined up on the electrostatic potential at the slab's middle atoms, less the slab's r²SCAN+rVV10 Fermi level. The range is the span of those atoms' line-ups. That span is between single sites of a thin, relaxed slab, and isn't the mean's error. In 173 test designs the innermost atoms alone moved the mean by at most about 0.25 eV.", "structure_relaxed_by_PET_MAD": {"cell_angstrom": [[3.897, 7.794, 0.0], [-11.691, 7.794, 0.0], [0.0, 0.0, 32.455]], "elements": ["Sr", "Sr", "Sr", "Sr", "Sr", "Sr", "Sr", "Sr", "O", "O", "O", "O", "O", "O", "O", "O", "Ti", "Ti", "Ti", "Ti", "Ti", "Ti", "Ti", "Ti", "O", "O", "O", "O", "O", "O", "O", "O", "O", "O", "O", "O", "O", "O", "O", "O", "Sr", "Sr", "Sr", "Sr", "Sr", "Sr", "Sr", "Sr", "O", "O", "O", "O", "O", "O", "O", "O", "Ti", "Ti", "Ti", "Ti", "Ti", "Ti", "Ti", "Ti", "O", "O", "O", "O", "O", "O", "O", "O", "O", "O", "O", "O", "O", "O", "O", "O", "Sr", "Sr", "Sr", "Sr", "Sr", "Sr", "Sr", "Sr", "O", "O", "O", "O", "O", "O", "O", "O", "Ti", "Ti", "Ti", "Ti", "Ti", "Ti", "Ti", "Ti", "O", "O", "O", "O", "O", "O", "O", "O", "O", "O", "O", "O", "O", "O", "O", "O", "Tl", "Tl", "Tl", "Tl", "Tl", "Tl", "Tl", "Tl", "Tl", "Tl", "Tl", "Tl", "Tl", "Tl", "Tl", "Tl", "Tl", "Tl", "Tl", "Tl", "Tl", "Tl", "Tl", "Tl", "Tl", "Tl", "Tl", "Tl", "Tl", "Tl", "Tl", "Tl", "Tl", "Tl", "Tl", "Tl", "Tl", "Tl", "Tl", "Tl", "Tl", "Tl", "Tl", "Tl", "Tl", "Tl", "Tl", "Tl"], "positions_angstrom": [[-7.803, 7.78, 15.101], [-7.774, 11.69, 15.073], [-3.907, 3.916, 15.111], [-3.906, 7.807, 15.101], [-3.912, 11.683, 15.092], [-11.67, 7.786, 15.064], [-0.021, 3.908, 15.07], [-0.022, 7.795, 15.089], [-5.851, 5.843, 15.242], [-5.825, 9.749, 15.233], [-1.947, 1.946, 15.286], [-1.954, 5.839, 15.242], [-1.971, 9.74, 15.241], [-5.834, 13.641, 15.235], [-9.726, 9.749, 15.284], [1.958, 5.849, 15.291], [-5.854, 5.846, 13.366], [-5.848, 9.734, 13.358], [-1.963, 1.953, 13.359], [-1.967, 5.856, 13.367], [-1.961, 9.751, 13.367], [-5.841, 13.634, 13.355], [-9.742, 9.747, 13.349], [1.942, 5.85, 13.345], [-7.793, 5.846, 13.295], [-7.796, 9.746, 13.314], [0.005, 9.738, 13.328], [-3.897, 5.844, 13.306], [-3.896, 9.74, 13.286], [-7.796, 13.642, 13.311], [0.004, 1.95, 13.328], [0.008, 5.844, 13.32], [-5.848, 7.794, 13.305], [-5.846, 11.694, 13.295], [-1.95, 3.889, 13.315], [-1.947, 7.791, 13.305], [-5.843, 3.896, 13.304], [-9.739, 7.803, 13.313], [-9.74, 11.695, 13.325], [1.95, 7.792, 13.327], [-7.788, 7.788, 11.297], [-7.785, 11.689, 11.297], [-3.907, 3.902, 11.3], [-3.9, 7.795, 11.296], [-3.895, 11.689, 11.295], [0.002, -0.001, 11.3], [-0.012, 3.901, 11.301], [-0.015, 7.799, 11.3], [-5.843, 5.845, 11.328], [-5.854, 9.741, 11.326], [-1.944, 1.941, 11.346], [-1.941, 5.838, 11.331], [-1.936, 9.74, 11.328], [-5.852, 13.648, 11.328], [-9.747, 9.75, 11.345], [1.948, 5.846, 11.348], [-5.846, 5.846, 9.406], [-5.846, 9.743, 9.406], [-1.949, 1.949, 9.406], [-1.949, 5.846, 9.406], [-1.949, 9.743, 9.406], [-5.846, 13.64, 9.406], [-9.743, 9.743, 9.406], [1.948, 5.846, 9.406], [-7.794, 5.846, 9.406], [-7.794, 9.743, 9.406], [0.0, 9.743, 9.406], [-3.897, 5.846, 9.406], [-3.897, 9.743, 9.406], [-7.794, 13.64, 9.406], [-0.0, 1.949, 9.406], [-0.0, 5.846, 9.406], [-5.846, 7.794, 9.406], [-5.846, 11.691, 9.406], [-1.949, 3.897, 9.406], [-1.949, 7.794, 9.406], [-5.846, 3.897, 9.406], [-9.743, 7.794, 9.406], [1.948, 3.897, 9.406], [1.948, 7.794, 9.406], [-7.781, 7.809, 7.338], [-7.781, 11.706, 7.338], [-3.884, 3.912, 7.338], [-3.884, 7.809, 7.338], [-3.884, 11.706, 7.338], [-11.678, 7.809, 7.338], [0.014, 3.912, 7.338], [0.014, 7.809, 7.338], [-5.857, 5.836, 7.431], [-5.857, 9.734, 7.431], [-1.96, 1.939, 7.431], [-1.96, 5.836, 7.431], [-1.96, 9.734, 7.431], [-5.857, 13.63, 7.431], [-9.754, 9.734, 7.431], [1.937, 5.836, 7.431], [-5.798, 5.894, 5.595], [-5.798, 9.791, 5.595], [-1.901, 1.997, 5.595], [-1.901, 5.894, 5.595], [-1.901, 9.791, 5.595], [-5.798, 13.688, 5.595], [-9.695, 9.791, 5.595], [1.996, 5.894, 5.595], [-7.84, 5.808, 5.501], [-7.84, 9.705, 5.501], [-0.046, 9.705, 5.501], [-3.943, 5.808, 5.501], [-3.943, 9.705, 5.501], [-7.84, 13.602, 5.501], [-0.046, 1.911, 5.501], [-0.046, 5.808, 5.501], [-5.888, 7.754, 5.5], [-5.888, 11.651, 5.5], [-1.991, 3.857, 5.5], [-1.991, 7.754, 5.5], [-1.991, 11.651, 5.5], [-9.785, 7.754, 5.5], [1.906, 3.857, 5.5], [1.906, 7.754, 5.5], [-9.406, 17.099, 17.937], [-5.731, 21.424, 17.888], [-5.946, 17.986, 17.921], [-12.171, 18.91, 18.697], [-8.544, 23.456, 18.69], [-8.886, 20.244, 18.576], [-15.047, 20.902, 18.498], [-11.462, 25.401, 18.481], [-11.784, 22.126, 18.601], [-18.086, 22.68, 18.551], [-14.442, 27.308, 18.605], [-14.703, 24.116, 18.612], [-7.739, 18.388, 21.23], [-8.175, 15.181, 21.311], [-4.595, 19.739, 21.325], [-10.683, 20.4, 21.418], [-10.968, 17.149, 21.362], [-7.432, 21.668, 21.364], [-13.637, 22.347, 21.396], [-13.985, 19.113, 21.409], [-10.388, 23.664, 21.415], [-16.59, 24.298, 21.357], [-16.896, 21.055, 21.384], [-13.305, 25.6, 21.382], [-9.253, 16.954, 24.197], [-5.681, 21.501, 24.197], [-6.006, 18.253, 24.197], [-12.176, 18.903, 24.197], [-8.604, 23.45, 24.197], [-8.928, 20.202, 24.197], [-15.099, 20.852, 24.197], [-11.526, 25.398, 24.197], [-11.851, 22.15, 24.197], [-18.022, 22.8, 24.197], [-14.449, 27.347, 24.197], [-14.774, 24.099, 24.197], [-8.062, 18.47, 26.955], [-8.387, 15.222, 26.955], [-4.815, 19.769, 26.955], [-10.985, 20.418, 26.955], [-11.31, 17.171, 26.955], [-7.738, 21.718, 26.955], [-13.908, 22.367, 26.955], [-14.233, 19.119, 26.955], [-10.66, 23.666, 26.955], [-16.831, 24.316, 26.955], [-17.156, 21.068, 26.955], [-13.583, 25.614, 26.955]]}, "structure_relaxed_by_DFT": {"cell_angstrom": [[3.897, 7.794, 0.0], [-11.691, 7.794, 0.0], [0.0, 0.0, 32.455]], "elements": ["Sr", "Sr", "Sr", "Sr", "Sr", "Sr", "Sr", "Sr", "O", "O", "O", "O", "O", "O", "O", "O", "Ti", "Ti", "Ti", "Ti", "Ti", "Ti", "Ti", "Ti", "O", "O", "O", "O", "O", "O", "O", "O", "O", "O", "O", "O", "O", "O", "O", "O", "Sr", "Sr", "Sr", "Sr", "Sr", "Sr", "Sr", "Sr", "O", "O", "O", "O", "O", "O", "O", "O", "Ti", "Ti", "Ti", "Ti", "Ti", "Ti", "Ti", "Ti", "O", "O", "O", "O", "O", "O", "O", "O", "O", "O", "O", "O", "O", "O", "O", "O", "Sr", "Sr", "Sr", "Sr", "Sr", "Sr", "Sr", "Sr", "O", "O", "O", "O", "O", "O", "O", "O", "Ti", "Ti", "Ti", "Ti", "Ti", "Ti", "Ti", "Ti", "O", "O", "O", "O", "O", "O", "O", "O", "O", "O", "O", "O", "O", "O", "O", "O", "Tl", "Tl", "Tl", "Tl", "Tl", "Tl", "Tl", "Tl", "Tl", "Tl", "Tl", "Tl", "Tl", "Tl", "Tl", "Tl", "Tl", "Tl", "Tl", "Tl", "Tl", "Tl", "Tl", "Tl", "Tl", "Tl", "Tl", "Tl", "Tl", "Tl", "Tl", "Tl", "Tl", "Tl", "Tl", "Tl", "Tl", "Tl", "Tl", "Tl", "Tl", "Tl", "Tl", "Tl", "Tl", "Tl", "Tl", "Tl"], "positions_angstrom": [[-7.804, 7.776, 15.068], [-7.775, 11.688, 15.046], [-3.898, 3.911, 15.08], [-3.9, 7.806, 15.076], [-3.906, 11.685, 15.07], [-11.67, 7.782, 15.033], [-0.01, 3.906, 15.033], [-0.014, 7.794, 15.055], [-5.862, 5.842, 15.229], [-5.836, 9.745, 15.224], [-1.947, 1.938, 15.274], [-1.95, 5.831, 15.229], [-1.975, 9.737, 15.226], [-5.841, 13.648, 15.221], [-9.738, 9.756, 15.269], [1.952, 5.849, 15.271], [-5.848, 5.843, 13.348], [-5.842, 9.732, 13.342], [-1.955, 1.951, 13.321], [-1.96, 5.854, 13.346], [-1.956, 9.749, 13.349], [-5.837, 13.63, 13.337], [-9.736, 9.742, 13.318], [1.949, 5.847, 13.308], [-7.797, 5.845, 13.274], [-7.801, 9.745, 13.294], [0.004, 9.738, 13.307], [-3.899, 5.844, 13.29], [-3.9, 9.741, 13.27], [-7.8, 13.641, 13.289], [-0.0, 1.949, 13.305], [0.006, 5.844, 13.294], [-5.85, 7.793, 13.285], [-5.849, 11.693, 13.279], [-1.951, 3.886, 13.294], [-1.949, 7.79, 13.284], [-5.845, 3.895, 13.285], [-9.743, 7.804, 13.291], [-9.743, 11.696, 13.3], [1.949, 7.791, 13.302], [-7.782, 7.785, 11.285], [-7.777, 11.686, 11.284], [-3.909, 3.905, 11.287], [-3.9, 7.795, 11.286], [-3.893, 11.688, 11.284], [0.008, -0.004, 11.284], [-0.011, 3.903, 11.285], [-0.02, 7.799, 11.286], [-5.844, 5.845, 11.322], [-5.857, 9.742, 11.321], [-1.945, 1.94, 11.34], [-1.944, 5.836, 11.324], [-1.938, 9.74, 11.322], [-5.856, 13.648, 11.321], [-9.75, 9.751, 11.338], [1.947, 5.846, 11.339], [-5.846, 5.846, 9.406], [-5.846, 9.743, 9.406], [-1.949, 1.949, 9.406], [-1.949, 5.846, 9.406], [-1.949, 9.743, 9.406], [-5.846, 13.64, 9.406], [-9.743, 9.743, 9.406], [1.948, 5.846, 9.406], [-7.794, 5.846, 9.406], [-7.794, 9.743, 9.406], [0.0, 9.743, 9.406], [-3.897, 5.846, 9.406], [-3.897, 9.743, 9.406], [-7.794, 13.64, 9.406], [0.0, 1.949, 9.406], [0.0, 5.846, 9.406], [-5.846, 7.794, 9.406], [-5.846, 11.691, 9.406], [-1.949, 3.897, 9.406], [-1.949, 7.794, 9.406], [-5.846, 3.897, 9.406], [-9.743, 7.794, 9.406], [1.948, 3.897, 9.406], [1.948, 7.794, 9.406], [-7.781, 7.809, 7.338], [-7.781, 11.706, 7.338], [-3.884, 3.912, 7.338], [-3.884, 7.809, 7.338], [-3.884, 11.706, 7.338], [-11.678, 7.809, 7.338], [0.014, 3.912, 7.338], [0.014, 7.809, 7.338], [-5.857, 5.836, 7.431], [-5.857, 9.734, 7.431], [-1.96, 1.939, 7.431], [-1.96, 5.836, 7.431], [-1.96, 9.734, 7.431], [-5.857, 13.63, 7.431], [-9.754, 9.734, 7.431], [1.937, 5.836, 7.431], [-5.798, 5.894, 5.595], [-5.798, 9.791, 5.595], [-1.901, 1.997, 5.595], [-1.901, 5.894, 5.595], [-1.901, 9.791, 5.595], [-5.798, 13.688, 5.595], [-9.695, 9.791, 5.595], [1.996, 5.894, 5.595], [-7.84, 5.808, 5.501], [-7.84, 9.705, 5.501], [-0.046, 9.705, 5.501], [-3.943, 5.808, 5.501], [-3.943, 9.705, 5.501], [-7.84, 13.602, 5.501], [-0.046, 1.911, 5.501], [-0.046, 5.808, 5.501], [-5.888, 7.754, 5.5], [-5.888, 11.651, 5.5], [-1.991, 3.857, 5.5], [-1.991, 7.754, 5.5], [-1.991, 11.651, 5.5], [-9.785, 7.754, 5.5], [1.906, 3.857, 5.5], [1.906, 7.754, 5.5], [-9.441, 17.105, 17.807], [-5.752, 21.48, 17.794], [-5.934, 18.103, 17.823], [-12.255, 18.916, 18.503], [-8.654, 23.46, 18.469], [-8.986, 20.27, 18.292], [-15.066, 21.034, 18.297], [-11.448, 25.463, 18.276], [-11.851, 22.142, 18.401], [-18.103, 22.814, 18.359], [-14.403, 27.456, 18.416], [-14.606, 24.273, 18.326], [-7.763, 18.312, 20.889], [-8.196, 15.104, 21.043], [-4.632, 19.646, 21.018], [-10.693, 20.298, 21.103], [-10.987, 17.044, 21.048], [-7.446, 21.577, 21.027], [-13.66, 22.258, 21.09], [-14.026, 19.025, 21.118], [-10.429, 23.569, 21.123], [-16.571, 24.206, 21.022], [-16.912, 20.968, 21.108], [-13.324, 25.511, 21.084], [-9.247, 16.968, 23.753], [-5.674, 21.515, 23.753], [-5.999, 18.268, 23.753], [-12.17, 18.917, 23.753], [-8.597, 23.464, 23.753], [-8.922, 20.216, 23.753], [-15.092, 20.866, 23.753], [-11.52, 25.412, 23.753], [-11.845, 22.165, 23.753], [-18.015, 22.814, 23.753], [-14.443, 27.361, 23.753], [-14.768, 24.113, 23.753], [-8.056, 18.484, 26.511], [-8.381, 15.236, 26.511], [-4.808, 19.783, 26.511], [-10.979, 20.432, 26.511], [-11.304, 17.185, 26.511], [-7.731, 21.732, 26.511], [-13.902, 22.381, 26.511], [-14.226, 19.134, 26.511], [-10.654, 23.68, 26.511], [-16.824, 24.33, 26.511], [-17.149, 21.082, 26.511], [-13.577, 25.629, 26.511]]}, "run_times": ["search of a film's placings with PET-MAD (168 atoms): 161 s on 16 vCPUs (AMD EPYC).", "r²SCAN+rVV10 relaxation of a slab, 5 runs (48 to 168 atoms): 94 to 744 s each on 16 vCPUs (AMD EPYC, Intel Xeon).", "r²SCAN+rVV10 relaxation of a joined cell (168 atoms): 720 s on 32 vCPUs (Intel Xeon).", "r²SCAN+rVV10 relaxation of a bare slab, 2 runs (120 atoms): 159 to 318 s each on 16 vCPUs (AMD EPYC, Intel Xeon).", "r²SCAN+rVV10 relaxation of a bare film in the DFT code, 2 runs (48 atoms): 163 to 255 s each on 16 vCPUs (AMD EPYC, Intel Xeon).", "r²SCAN+rVV10 single point of a crystal (5 atoms): 5 s on 16 vCPUs (Intel Xeon).", "HSE06 single point of a crystal (5 atoms): 11 s on 16 vCPUs (Intel Xeon).", "r²SCAN+rVV10 single point of a joined cell (168 atoms): 91 s on 32 vCPUs (AMD EPYC)."]}